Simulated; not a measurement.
{"formula": "La3InSe2", "space_group": "Immm", "property": "electric field gradients and quadrupole couplings", "method": {"name": "r²SCAN+rVV10", "program": "dft", "known_error": "In our tests on 74 crystals, 83 quadrupole couplings of various elements lay typically 10% from the measured ones, and within 25% four times in five, though small ones can be far off."}, "notes": ["The gradients are for atoms at rest. Vzz is the tensor's principal value of largest size. A coupling is the size of eQVzz/h, for the isotope's tabulated quadrupole moment Q (Stone, IAEA, INDC(NDS)-0833, 2021). A site's number counts its element's sites in the structure's order.", "Spin–orbit coupling is left out, which can move the gradients at and beside In. In our tests it moved some heavy elements' by next to nothing, and Bi's in Bi₂Se₃ by over half."], "caution": "Some of these results are doubtful; see the notes after them.", "structure": {"cell": {"a": 4.304, "b": 6.254, "c": 13.584}, "sites": [["La", "2a", 0, 0, 0], ["La", "4i", 0, 0, 0.3231], ["In", "2d", 0.5, 0, 0.5], ["Se", "4j", 0.5, 0, 0.1644]], "relaxed_in": "r²SCAN+rVV10", "starting_structure": "a guess, made by putting other elements into a known structure and scaling its cell"}, "values": {"sites": {"La1": {"Vzz_1e21_V_per_m2": -5.09, "asymmetry": 0.6, "isotope": "139La", "quadrupole_coupling_size_MHz": 25.3, "highest_NQR_line_MHz": 5.23}, "La2": {"Vzz_1e21_V_per_m2": 5.48, "asymmetry": 0.12, "isotope": "139La", "quadrupole_coupling_size_MHz": 27.3, "highest_NQR_line_MHz": 5.84}, "In": {"Vzz_1e21_V_per_m2": 11.8, "asymmetry": 0.65, "Vzz_axis": "along a", "isotope": "115In", "quadrupole_coupling_size_MHz": 220, "highest_NQR_line_MHz": 35.3}, "Se": {"Vzz_1e21_V_per_m2": -0.93, "asymmetry": 0.84}}}, "ground_state": {"method": "r²SCAN+rVV10", "program": "dft", "energy_above_hull_meV_per_atom": 51, "magnetic_order": "none"}, "notes_on_the_results": {"notes": ["By Löwdin's projections, In's p orbital along the axis of Vzz holds 0.73 electrons, and the two across it 0.86 each on average. These counts move charge from anions to cations, so they compare only between sites with like neighbours, and to about 0.03 electron. In our tests an imbalance of under 0.2 electron followed the gradient poorly.", "At La1, La2 and Se, a coarser mesh of k-points may change the gradient by up to a quarter, or by 0.04 × 10²¹ V/m² where it is small.", "Where the asymmetry is near 1, Vzz's sign and axis say little."]}, "run_times": {"this_property": ["r²SCAN+rVV10 single point with electric field gradients, 2 runs (6 atoms): 13 s (1,080 k-points) and 19 s (2,560 k-points) on 16 vCPUs (AMD EPYC).", "r²SCAN+rVV10 single point (6 atoms, 480 k-points): 41 s on 4 vCPUs (AMD EPYC).", "Together these used 11 vCPU-minutes."]}}